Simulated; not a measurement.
{"formula": "Sb2Te3", "space_group": "C2/m", "property": "point defect", "of": {"defect": "interstitial H"}, "method": {"name": "HSE06 supercell at one k-point, with the atoms held where r²SCAN+rVV10 left them after a search in PBEsol, and corrected for its size", "program": "VASP 6.6.1, with our DFT code for the band gap and the permittivities, our DFT code for the step to the valence-band top, and pydefect 0.10.1 for the correction", "known_error": "Hydrogen's levels were 0.09 eV from measured ones on average in eight semiconductors. Any check of this hybrid's levels against measurement, here or in the notes, used r²SCAN's step from the supercell's highest filled level to the valence-band top. None was repeated with the hybrid's own step, which is used here. That step is calculated in our DFT code, and is taken to be the same in VASP."}, "notes": ["Charges from +1 to −1 were calculated, in a supercell of 50 atoms whose images lie 10.2 Å apart. There, at one mean-value k-point, away from Γ, VASP relaxed twelve defect structures with PBEsol, and then, with r²SCAN+rVV10, the best at each charge that the defect held. A relaxation stops, often at its first step in the second functional, once it is predicted to gain under 4 meV more in the first or 8 meV in the second, and that gain is counted. One that runs out of steps may have up to 50 meV left. The size correction (after Kumagai and Oba) uses a static permittivity of 17 to 183 by axis, from our DFT code's perturbation theory with r²SCAN. That functional gives this crystal a direct gap of only 0.43 eV, so the permittivity is a rough one, from a coarse k-mesh that avoids the points of high symmetry.", "Only its likeliest places were calculated, so a lower one may have been missed. Only the nearest neighbours are listed, so longer bonds may be left out.", "The remaining notes are on the crystal's structure and ground state.", "Without spin–orbit coupling, a narrow gap in r²SCAN+rVV10 of a compound of Sb, Te, Hg or Tl can be too wide as well as too narrow.", "With spin–orbit coupling a gap in r²SCAN+rVV10 is usually too narrow, so it needn't be nearer the real one than the gap without."], "caution": "Some of these results are doubtful; see the notes after them.", "structure": {"cell": {"a": 15.457, "b": 4.247, "c": 10.175, "beta": 95.4}, "sites": [["Sb", "4i", 0.0185, 0, 0.2855], ["Sb", "4i", 0.2352, 0, 0.6837], ["Te", "4i", 0.1698, 0, 0.1454], ["Te", "4i", 0.3638, 0, 0.5035], ["Te", "4i", 0.427, 0, 0.1381]], "relaxed_in": "r²SCAN+rVV10", "starting_structure": "a calculated one from the Materials Project"}, "values": {"host_band_gap_eV": 0.52, "stable_charges": [1, -1], "further_charges_may_be_stable": true, "transition_levels": [{"charges": "+1/-1", "above_valence_band_eV": 0.44, "below_conduction_band_eV": 0.07}]}, "ground_state": {"method": "r²SCAN+rVV10", "program": "our DFT code", "energy_above_hull_meV_per_atom": null, "magnetic_order": "none"}, "notes_on_the_results": {"notes": ["VASP then ran HSE06 on two of the defect's structures and on the perfect cell, with the atoms held. Those are the states that were stable in r²SCAN or might become so, and the hybrid hasn't tested any other charge. The valence-band top is the perfect cell's highest level, moved by HSE06's own step from its k-point to the true top, and the gap of 0.5 eV is HSE06's by our DFT code. These values leave out spin–orbit coupling, which narrows the ground state's gap by 0.11 eV. The step from the perfect cell's highest filled level to the valence-band top is 0.30 eV, by two HSE06 runs in our DFT code on r²SCAN+rVV10's structures: the perfect supercell at its one k-point, and the crystal's own cell on a k-mesh. Having only one k-point shifts that level, usually downwards through the exact exchange, and counting the step from it cancels that error.", "As the Fermi level rises through the gap, the defect's charge goes from +1 to −1. (+1/−1) lies 0.44 eV above the valence-band top and 0.07 eV below the conduction-band bottom. It takes more than one electron at once, but there the charge 0 lies 0.07 eV higher by a hydrogen-like estimate, so near that a negative U isn't shown.", "Counting from the valence-band top, the study from r²SCAN+rVV10's energies, in the same gap, has (+1/−1) at 0.42 eV.", "At a charge of +1, it has 1 Te at 1.69 Å. At a charge of −1, it has 2 Sb at 1.92 to 2.03 Å.", "The level (+1/−1) lies so near the conduction-band bottom that the charge −1 may not be stable."]}, "run_times": {"this_property": ["Our DFT code, r²SCAN single point, 2 runs (10 atoms): 9 s (36 k-points) and 16 s (120 k-points) on 4 vCPUs (AMD EPYC).", "Our DFT code, r²SCAN single point with band energies, 4 runs (10 atoms, 81 k-points): from 7 s (bands at 68 k-points) to 13 s (bands at 132 k-points) on 16 vCPUs (AMD EPYC), summing to 39 s.", "Our DFT code, r²SCAN single point with band energies, 3 runs (10 atoms): from 7 s (60 k-points, bands at 4 k-points) to 18 s (81 k-points, bands at 30 k-points) on 4 vCPUs (AMD EPYC), summing to 38 s.", "Our DFT code, HSE06 single point with band energies (10 atoms, 60 k-points, bands at 11 k-points): 5.7 min on 16 vCPUs (AMD EPYC).", "Our DFT code, r²SCAN DFPT permittivity and Born charges with their ground state (10 atoms, 30 k-points): 2.9 min on 16 vCPUs (AMD EPYC).", "Our DFT code, r²SCAN DFPT Γ-point phonons with their ground state (10 atoms, 30 k-points): 6.9 min on 16 vCPUs (AMD EPYC).", "pydefect, finite-size charge corrections, 14 runs: 2 to 5 s each on 4 vCPUs, summing to 43 s.", "Our DFT code, HSE06 single point of the perfect supercell for the step to the valence-band top (50 atoms, 1 k-point): 73 s on 16 vCPUs (Intel Xeon).", "Our DFT code, HSE06 single point with band edges for the step to the valence-band top (10 atoms, 72 k-points): 1.8 min on 16 vCPUs (Intel Xeon).", "Its runs, timed or not, include those on the perfect crystal, and the semilocal search for the defect's structures."]}}